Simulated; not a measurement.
{"formula": "Tl2Cr2TeS6", "space_group": "C2/m", "property": "effective masses", "method": {"name": "r²SCAN without spin–orbit coupling or phonons, as the bare bands' conductivity masses, averaged over each edge's carriers at 300 K", "program": "The DFT code and BoltzTraP2 26.3.1", "known_error": "We have no test on magnets, whose masses depend strongly on the functional."}, "notes": ["A carrier's mass is the harmonic mean over directions.", "The distance to the next band is the least at one k-point, among the states within 0.1 eV of the edge.", "A density-of-states mass is that of one band with both spins which would hold as many carriers.", "Spin–orbit coupling on its heavy atoms can change the masses markedly.", "The moments are held in their order, which a real crystal may have lost at 300 K. Another order, even of nearly the same energy, can halve or double a heavy mass.", "Coordinates of k are in the reciprocal axes of the conventional cell.", "The remaining notes are on the crystal's structure and ground state.", "r²SCAN can choose the wrong magnetic order, or give one to a crystal that really has none."], "caution": "Some of these results are doubtful; see the notes after them.", "values": {"electron_mass_mₑ": 0.63, "electron_masses_by_direction_mₑ": {"at 3° from [10−1]": 0.43, "at 15° from [101]": 0.76, "along b": 0.93}, "electron_density_of_states_mass_mₑ": 0.86, "effective_density_of_conduction_states_at_300_K_per_cm3": 2e+19, "conduction_bottom_at": "near k = (0.53, 0, 0.02)", "distance_to_the_next_conduction_band_of_its_spin_eV": 0.09, "distance_to_the_conduction_bottom_of_the_other_spin_eV": 0.23, "hole_mass_mₑ": 0.82, "hole_masses_by_direction_mₑ": {"at 9° from [101]": 0.33, "across that direction": 3.2}, "hole_density_of_states_mass_mₑ": 1.0, "effective_density_of_valence_states_at_300_K_per_cm3": 2.6e+19, "valence_top_at": "zone-boundary point k = (0, 1, 0)", "distance_to_the_next_valence_band_of_its_spin_eV": 1.08, "distance_to_the_valence_top_of_the_other_spin_eV": 0.7}, "structure": {"cell": {"a": 6.316, "b": 10.958, "c": 7.759, "beta": 104.65}, "sites": [["Tl", "4g", 0, 0.1603, 0], ["Cr", "4h", 0, 0.3328, 0.5], ["Te", "2c", 0, 0, 0.5], ["S", "4i", 0.3032, 0, 0.3188], ["S", "8j", 0.2352, 0.1781, 0.6813]], "relaxed_in": "r²SCAN", "starting_structure": "a calculated one from the Alexandria database"}, "ground_state": {"method": "r²SCAN", "program": "dft", "energy_above_hull_meV_per_atom": 35, "magnetic_order": "ferromagnetic"}, "notes_on_the_results": {"notes": ["The gap of these bands, 0.50 eV, is well under HSE06's, 1.04, but HSE06 can overstate the gaps of such compounds, so either may be the nearer.", "The real crystal may be a metal, without these band edges.", "The remaining notes are on the crystal's structure and ground state.", "The gap depends on the magnetic order: on the k-points of the final runs in r²SCAN, an order with opposed spins at +2.9 meV per Cr has a gap about 0.4 eV wider than the given order's.", "Without a U, the gap in r²SCAN of a compound with moments on an open d shell can be several times too narrow."]}, "run_times": {"this_property": ["r²SCAN single point with band energies, 6 runs (11 atoms, 160 k-points, spin-polarised): from 11 s (bands at 1 k-point) to 43 s (bands at 320 k-points) on 16 vCPUs (Intel Xeon), summing to 2.7 min.", "BoltzTraP2, band interpolation and Boltzmann transport (11 atoms, 5 bands, 573 irreducible k-points): 7 s on 4 vCPUs (Intel Xeon).", "Together these used 44 vCPU-minutes."]}}